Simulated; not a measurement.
{"formula": "C22H32N2O5", "space_group": "P1", "property": "refractive index and optical absorption", "method": {"name": "r²SCAN+rVV10 by independent particles, moved to HSE06's gap, without excitons, local fields, phonons or spin–orbit coupling", "program": "dft", "known_error": "In our tests on three crystals of molecules or rare-gas atoms the refractive index was 6 to 9% too high, partly because their relaxed cells are denser than the measured ones."}, "notes": ["Local fields, which are strong in a molecule or a molecular ion, would lower the index most along its bonds, and can halve the birefringence, though they hardly changed a carbonate's.", "The onsets rest on HSE06's gap, which is too narrow in such crystals, and leave out excitons, which lower a real edge and so take back much of that error, or reverse it. In our two tests, that gap lay 0.3 and 0.4 eV above the measured edge of absorption.", "Coordinates of k are in the reciprocal axes of the conventional cell.", "The remaining notes are on the crystal's structure and ground state.", "In a crystal of molecules, the gap in r²SCAN+rVV10 was typically 35 to 45% narrower than by G₀W₀ in our tests."], "structure": {"cell": {"a": 4.985, "b": 10.019, "c": 10.757, "alpha": 92.17, "beta": 95.56, "gamma": 102.3}, "sites": [["C", "1a", 0, 0, 0], ["C", "1a", 0.0126, 0.4412, 0.2967], ["C", "1a", 0.04, 0.5845, 0.9263], ["C", "1a", 0.0541, 0.5915, 0.7853], ["C", "1a", 0.0815, 0.7386, 0.7434], ["C", "1a", 0.0798, 0.8218, 0.3619], ["C", "1a", 0.135, 0.6915, 0.364], ["C", "1a", 0.163, 0.3661, 0.9645], ["C", "1a", 0.2146, 0.131, 0.9906], ["C", "1a", 0.3598, 0.1205, 0.8737], ["C", "1a", 0.4078, 0.1632, 0.1115], ["C", "1a", 0.6106, 0.1909, 0.4926], ["C", "1a", 0.6772, 0.0659, 0.5542], ["C", "1a", 0.6809, 0.6081, 0.6221], ["C", "1a", 0.691, 0.7381, 0.2078], ["C", "1a", 0.7452, 0.6079, 0.21], ["C", "1a", 0.7872, 0.5076, 0.7105], ["C", "1a", 0.7879, 0.7465, 0.6938], ["C", "1a", 0.8193, 0.2451, 0.4014], ["C", "1a", 0.8278, 0.3835, 0.6369], ["C", "1a", 0.8574, 0.8453, 0.2841], ["C", "1a", 0.9674, 0.5835, 0.2886], ["H", "1a", 0.1021, 0.9158, 0.0196], ["H", "1a", 0.1744, 0.8154, 0.8189], ["H", "1a", 0.2143, 0.4388, 0.3453], ["H", "1a", 0.2092, 0.9054, 0.4213], ["H", "1a", 0.2097, 0.1081, 0.7907], ["H", "1a", 0.2372, 0.6378, 0.9766], ["H", "1a", 0.213, 0.7551, 0.6671], ["H", "1a", 0.2287, 0.549, 0.7626], ["H", "1a", 0.3094, 0.6732, 0.4242], ["H", "1a", 0.2902, 0.1796, 0.1892], ["H", "1a", 0.4497, 0.0303, 0.8766], ["H", "1a", 0.4084, 0.1636, 0.437], ["H", "1a", 0.4084, 0.3214, 0.5942], ["H", "1a", 0.5028, 0.0765, 0.1308], ["H", "1a", 0.5242, 0.209, 0.8651], ["H", "1a", 0.4569, 0.5794, 0.6005], ["H", "1a", 0.5724, 0.2529, 0.1059], ["H", "1a", 0.5182, 0.0257, 0.6143], ["H", "1a", 0.5166, 0.7562, 0.1474], ["H", "1a", 0.6149, 0.5246, 0.1502], ["H", "1a", 0.6297, 0.473, 0.7734], ["H", "1a", 0.687, -0.0137, 0.4839], ["H", "1a", 0.6651, 0.7553, 0.7717], ["H", "1a", 0.7735, 0.6076, 0.5339], ["H", "1a", 0.7732, 0.4002, 0.9647], ["H", "1a", 0.7801, 0.8329, 0.6358], ["H", "1a", 0.8171, 0.9474, 0.2835], ["H", "1a", 0.8763, 0.0939, 0.6111], ["H", "1a", 0.8645, 0.9738, 0.9126], ["H", "1a", 0.8764, 0.0119, 0.0761], ["H", "1a", 0.879, 0.6337, 0.956], ["H", "1a", 0.9897, 0.3869, 0.2051], ["O", "1a", 0.0449, 0.2345, 0.9779], ["O", "1a", 0.0578, 0.3625, 0.6197], ["O", "1a", 0.4095, 0.4112, 0.9563], ["O", "1a", 0.8, 0.3701, 0.3693], ["O", "1a", 0.9741, 0.181, 0.3593], ["N", "1a", 0.5948, 0.2993, 0.5832], ["N", "1a", 0.9758, 0.4448, 0.9637]], "relaxed_in": "r²SCAN+rVV10", "starting_structure": "a measured one from the Crystallography Open Database"}, "values": {"refractive_index_at_long_wavelengths": 1.62, "electronic_permittivity": 2.62, "refractive_index_at_589_nm": 1.64, "refractive_index_at_589_nm_by_polarisation": {"at 22° from c": 1.56, "at 43° from a": 1.66, "at 20° from b": 1.7}, "birefringence_at_long_wavelengths": 0.127, "birefringence_at_589_nm": 0.14, "abbe_number": 43, "onset_of_direct_absorption_at_1_per_μm_eV": 5.58, "onset_above_band_gap_eV": 0.29, "onset_of_direct_absorption_at_10_per_μm_eV": 5.73, "direct_absorption_at_589_nm_per_μm": 0, "efficiency_of_an_ideal_solar_cell_0.5_μm_thick_by_direct_absorption_percent": 0.0}, "ground_state": {"method": "r²SCAN+rVV10", "program": "dft", "energy_above_hull_meV_per_atom": 123, "magnetic_order": "none"}, "notes_on_the_results": {"notes": ["Every transition is moved up by 1.01 eV, which makes the least direct gap 5.53 eV, as in HSE06. The band gap in HSE06 is 5.29 eV, and without phonons nothing is absorbed between the two.", "The transition across r²SCAN+rVV10's least direct gap, at the zone-boundary point k = (0, 0, 0.5), is weak: its Kane energy 2|p|²/m is 0.02 eV, as a mean over polarisations. The first transition at that point whose mean Kane energy is 1 eV or more lies 0.76 eV higher.", "Some polarisation reaches 1 per μm at 5.54 eV, and at 5.95 eV all of them do, a spread of 0.41 eV. The first polarisation lies at 42° from b and the last at 28° from c, 89° apart.", "Up to 13 eV, the mean ε₂, smoothed by 0.1 eV, has peaks of 2.8 at 6.3 eV, 0.86 at 7.3 eV and 1.0 at 7.8 eV."]}, "run_times": {"this_property": ["HSE06 single point with band energies (61 atoms, 12 k-points, bands at 6 k-points): 2.1 min on 16 vCPUs (Intel Xeon).", "r²SCAN+rVV10 single point with independent-particle optics (61 atoms, 40 k-points, 20-point k-mesh for the optics, 215 bands, k·p interpolation between the k-points): 48 s on 16 vCPUs (Intel Xeon).", "r²SCAN+rVV10 single point with independent-particle optics (61 atoms, 40 k-points, 1 k-point for the optics, 94 empty bands): 76 s on 16 vCPUs (Intel Xeon).", "Together these used 66 vCPU-minutes."]}}